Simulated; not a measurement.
{"property": "hyperfine couplings of a paramagnetic defect, as ESR and ENDOR would see them", "host": "rutile GeO₂", "formula": "GeO2", "defect": "Cd on a site of Ge", "symbol": "Cd_Ge", "charge": -1, "spin_S": "1/2", "method": "Every coupling is calculated by DFT, and not measured, in the plane-wave PAW program VASP 6.6.1 (a patched build), with the tensors as in Szász, Hornos, Marsman and Gali (Phys. Rev. B 88, 075202). Each is under its method's name: the screened hybrid HSE06; DD-PBE0, an unscreened hybrid with a share of 1/ε∞ = 0.249 of exact exchange (with ε∞ from r²SCAN in our DFT code); the meta-GGA r²SCAN; or the GGA PBEsol. With less exact exchange a trapped carrier tends to spread further. The cell has 144 sites, on r²SCAN's lattice from our DFT code, with the Γ point alone, a cutoff of 400 eV and the PAW files Cd_GW, Ge_d_GW and O. The starting structure and the spin came from an earlier search over sites, shapes and spins, in r²SCAN and HSE06 in our DFT code. HSE06 relaxed it at that spin, aiming at forces under 0.05 eV/Å. Each method was then made self-consistent at that one structure and spin, from HSE06's orbitals. The contact term includes VASP's perturbative term for the core's polarisation at O, which VASP finds with a GGA's potential in every method. It leaves out the frozen core's polarisation at Cd and Ge. The calculation is scalar-relativistic, with no spin–orbit coupling, and so has no g shift and no orbital term. It has no vibrations either. Nuclear spins, moments and abundances are from EasySpin's table, after Stone (IAEA INDC(NDS)-0658 and 0650).", "lab_check": "For nuclei other than transition-metal guests' own, the method passed its check against 73 measured couplings of 45 centres: HSE06's median error in a coupling's size was 7%, with 65 within 30%. DD-PBE0's was 7%, r²SCAN's 10% and PBEsol's 19%. HSE06's median error in 16 measured quadrupole couplings' sizes was 8%, and 58 of 71 centres had the point group of their source's model. Signs weren't checked, and many of the measured values were read from abstracts or from others' tables. Another 8 measured centres have no finished calculation.", "known_error": "In tests in HSE06 on a few centres, the largest coupling of the atom with the most spin changed by up to 7% in a cell twice as large (5 centres, in SiC, AlN, Si₃N₄ and HfO₂), by up to 3% with a higher cutoff and finer grids (9 centres), and by under 1% when relaxed further (10). In the first two of those tests, weaker couplings changed by up to 11% and 6%. All of those were at the Γ point. For five more centres in smaller cells of InGaZnO₄, In₂O₃ and ZnO, three of them at a mean-value point, the higher cutoff and finer grids changed none by over 4%. In narrower gaps the spin reaches further, and the errors are larger: for Se⁺ in Si, in PBEsol, 512 sites on a mesh changed the nearest Si's coupling by about 20%, and a weaker one by over a factor of two. Each PAW file was tested on a few small radicals or free ions, against all-electron X2C in PySCF in the same functional, with the coupling's operator by our own code. Each isotope below has VASP's error in a for the worst test with s-like spin, and for the worst with pure p or d spin, whose a comes from polarisation alone, where there was such a test. Those errors are percentages of the all-electron HSE06 value, and a positive one lies on the side away from zero. With p or d spin, much of r²SCAN's and PBEsol's difference from HSE06 in a is this error in the core's treatment, so b and the atoms' spins compare the functionals more fairly. The field gradients weren't tested in that way. Quadrupole couplings of B, Zn, Ga, Ge and In may be somewhat off. Searching 47 defects again, with three times the random moves, found a state that was over 0.1 eV lower at 5 of their 154 stable charges (3%), all in oxides.", "definitions": "Couplings are for H = S·A·I, with the state's whole spin S, and include the sign of the isotope's magnetic moment. The isotropic part a is the contact term. The axial part b is half of the dipolar principal value of largest size, so an axial tensor has a + 2b along its axis and a − b across it. At g = 2, 28.0 MHz splits a line by 1 mT. Vzz is the electric field gradient's principal value of largest size, and η is |Vxx − Vyy|/|Vzz|. In the methods other than HSE06, b and Vzz are from the principal values whose axes lie nearest to HSE06's. An atom's spin is the net spin, in electrons, of all the space that is nearer to it than to any other atom, so a vacancy's is shared among its neighbours. The parts by angular momentum are those within its PAW sphere, which misses much of a diffuse orbital and can take in some of a neighbour's. Places are in Å from the defect's middle. They and the axes are in the Cartesian frame of the primitive cell below. A small v is a vacancy.", "notes": ["The a of Cd is rough here, as it leaves out the core's polarisation. VASP's term for that is 20% of it in HSE06, 20% of it in DD-PBE0, 26% of it in r²SCAN and 41% of it in PBEsol."], "structure_in_HSE06": {"in_words": "One Cd lies on a 6-fold site of Ge, with 6 O at 2.07 to 2.11 Å.", "atoms_as_element_x_y_z_spin": ["Cd 0.00 0.00 0.00 0.19", "O 0.91 0.91 1.62 0.18", "O -0.91 -0.91 -1.62 0.18", "O 0.91 0.91 -1.62 0.18", "O -0.91 -0.91 1.62 0.18", "O 1.49 -1.49 0.00 0.00", "O -1.49 1.49 0.00 0.00"]}, "spin_on_all_atoms_by_element": {"HSE06": {"Cd": 0.19, "Ge": -0.01, "O": 0.82}, "DD-PBE0": {"Cd": 0.19, "Ge": -0.01, "O": 0.82}, "r²SCAN": {"Cd": 0.18, "Ge": -0.01, "O": 0.83}, "PBEsol": {"Cd": 0.18, "Ge": -0.01, "O": 0.83}}, "isotopes": {"¹¹¹Cd": {"I": "1/2", "γ/2π_MHz/T": -9.069, "natural_abundance_percent": 12.8, "tests_on_radicals": {"with s-like spin": {"all_electron_a_in_HSE06_MHz": -3658, "VASP's_error_percent": {"HSE06": -2, "r²SCAN": -4, "PBEsol": 2}}, "VASP's_error_in_b_in_HSE06_percent": 3}}, "¹⁷O": {"I": "5/2", "γ/2π_MHz/T": -5.774, "Q_barn": -0.0256, "natural_abundance_percent": 0.038, "tests_on_radicals": {"with s-like spin": {"all_electron_a_in_HSE06_MHz": -275, "VASP's_error_percent": {"HSE06": 3, "r²SCAN": 15, "PBEsol": 6}}, "with pure p spin": {"all_electron_a_in_HSE06_MHz": -58.8, "VASP's_error_percent": {"HSE06": 5, "r²SCAN": 69, "PBEsol": 19}}, "VASP's_error_in_b_in_HSE06_percent": 2}}, "⁷³Ge": {"I": "9/2", "γ/2π_MHz/T": -1.49, "Q_barn": -0.19, "natural_abundance_percent": 7.73, "tests_on_radicals": {"with s-like spin": {"all_electron_a_in_HSE06_MHz": -209, "VASP's_error_percent": {"HSE06": -3, "r²SCAN": -4, "PBEsol": 0}}, "with pure p spin": {"all_electron_a_in_HSE06_MHz": -60.2, "VASP's_error_percent": {"HSE06": -12, "r²SCAN": -18, "PBEsol": 1}}, "VASP's_error_in_b_in_HSE06_percent": -1}}}, "about_the_shells": "No symmetry was imposed on the runs. The approximate point group has those of the crystal's operations that keep the nearby atoms within 0.07 Å (0.2 Å in a flexible network, if its bonds match), and the main spins and their couplings within 15%, in HSE06 or on a mesh if one was run. Spins and tensors are averaged over it, since the supercell and its k-point often have less symmetry than the defect. Where they split like nuclei by more than that, the group found is too low. A shell is the nuclei of one element that lie about as far from the defect's middle and whose principal values match within about 5% of the largest, by symmetry or by chance. Its values are their mean, and its place, neighbours and axis are those of one of them. Only the defect's own atoms, those with the most spin and the most strongly coupled are given, and none that lies nearly as close to the defect's image in the next cell. The values are for one frozen structure, whose spin can be gathered on fewer atoms than ESR finds. A real centre that hops or tunnels between like distortions shows their average, and one on another of the host's sites may differ.", "approximate_point_group": "D2h", "shells": [{"nucleus": "¹¹¹Cd", "count": 1, "role": "the defect's own and the one with the most spin in HSE06", "place_Å": "0.00 0.00 0.00", "neighbours": "6 O at 2.07 to 2.11 Å", "spin_on_each_atom": {"HSE06": 0.193, "DD-PBE0": 0.194, "r²SCAN": 0.184, "PBEsol": 0.176}, "spin_in_its_sphere_in_HSE06": {"s": -0.019, "p": -0.021, "d": 0.22}, "isotropic_a_MHz": {"HSE06": 450, "DD-PBE0": 448, "r²SCAN": 310, "PBEsol": 187}, "axial_b_MHz": {"HSE06": 92.7, "DD-PBE0": 93.2, "r²SCAN": 87.3, "PBEsol": 82.8}, "principal_values_in_HSE06_MHz": [635, 357, 357], "axis_of_b_in_HSE06": "0.71 -0.71 0.00"}, {"nucleus": "¹⁷O", "count": 4, "place_Å": "-0.91 -0.91 -1.62", "from_the_nearest_atom_with_the_most_spin_Å": 2.07, "neighbours": "2 Ge at 1.83 to 1.85 Å and 1 Cd at 2.07 Å", "spin_on_each_atom": {"HSE06": 0.179, "DD-PBE0": 0.179, "r²SCAN": 0.167, "PBEsol": 0.156}, "spin_in_its_sphere_in_HSE06": {"s": 0.006, "p": 0.159}, "isotropic_a_MHz": {"HSE06": -42.1, "DD-PBE0": -42.0, "r²SCAN": -44.3, "PBEsol": -27.9}, "core's_part_of_a_in_HSE06_MHz": 25.8, "axial_b_MHz": {"HSE06": -30.9, "DD-PBE0": -30.9, "r²SCAN": -28.5, "PBEsol": -25.7}, "principal_values_in_HSE06_MHz": [-104, -11.5, -10.9], "axis_of_b_in_HSE06": "0.38 0.38 0.84", "quadrupole_coupling_eQVzz/h_MHz": {"HSE06": 8.48, "DD-PBE0": 8.47, "r²SCAN": 8.12, "PBEsol": 8.05}, "η_in_HSE06": 0.33}, {"nucleus": "⁷³Ge", "count": 2, "place_Å": "0.00 0.00 -2.92", "from_the_nearest_atom_with_the_most_spin_Å": 2.92, "neighbours": "6 O at 1.83 to 1.93 Å", "spin_on_each_atom": {"HSE06": -0.003, "DD-PBE0": -0.003, "r²SCAN": -0.003, "PBEsol": -0.001}, "spin_in_its_sphere_in_HSE06": {"s": -0.003, "p": -0.002}, "isotropic_a_MHz": {"HSE06": 11.1, "DD-PBE0": 11.0, "r²SCAN": 9.71, "PBEsol": 7.35}, "axial_b_MHz": {"HSE06": -0.11, "DD-PBE0": -0.12, "r²SCAN": -0.13, "PBEsol": -0.19}, "principal_values_in_HSE06_MHz": [11.2, 11.1, 10.8], "axis_of_b_in_HSE06": "0.71 0.71 0.00", "quadrupole_coupling_eQVzz/h_MHz": {"HSE06": -29.2, "DD-PBE0": -29.2, "r²SCAN": -27.6, "PBEsol": -26.9}, "η_in_HSE06": 0.2}, {"nucleus": "¹⁷O", "count": 2, "place_Å": "-1.49 1.49 0.00", "from_the_nearest_atom_with_the_most_spin_Å": 2.11, "neighbours": "2 Ge at 1.79 Å and 1 Cd at 2.11 Å", "spin_on_each_atom": {"HSE06": -0.005, "DD-PBE0": -0.005, "r²SCAN": -0.004, "PBEsol": -0.003}, "spin_in_its_sphere_in_HSE06": {"s": -0.001, "p": -0.002}, "isotropic_a_MHz": {"HSE06": 8.39, "DD-PBE0": 8.43, "r²SCAN": 6.88, "PBEsol": 4.46}, "core's_part_of_a_in_HSE06_MHz": -0.28, "axial_b_MHz": {"HSE06": -0.08, "DD-PBE0": -0.08, "r²SCAN": -0.04, "PBEsol": 0.02}, "principal_values_in_HSE06_MHz": [8.49, 8.45, 8.23], "axis_of_b_in_HSE06": "0.00 0.00 1.00", "quadrupole_coupling_eQVzz/h_MHz": {"HSE06": 6.64, "DD-PBE0": 6.63, "r²SCAN": 6.48, "PBEsol": 6.54}, "η_in_HSE06": 0.91}, {"nucleus": "¹⁷O", "count": 8, "place_Å": "-1.38 -3.10 2.89", "from_the_nearest_atom_with_the_most_spin_Å": 4.46, "neighbours": "3 Ge at 1.87 to 1.90 Å", "spin_on_each_atom": {"HSE06": 0.011, "DD-PBE0": 0.011, "r²SCAN": 0.015, "PBEsol": 0.017}, "spin_in_its_sphere_in_HSE06": {"p": 0.01}, "isotropic_a_MHz": {"HSE06": -1.57, "DD-PBE0": -1.55, "r²SCAN": -2.46, "PBEsol": -1.66}, "core's_part_of_a_in_HSE06_MHz": 1.72, "axial_b_MHz": {"HSE06": -2.23, "DD-PBE0": -2.2, "r²SCAN": -2.78, "PBEsol": -2.98}, "principal_values_in_HSE06_MHz": [-6.02, 0.74, 0.59], "axis_of_b_in_HSE06": "0.34 0.81 -0.47", "quadrupole_coupling_eQVzz/h_MHz": {"HSE06": 7.98, "DD-PBE0": 7.97, "r²SCAN": 7.74, "PBEsol": 7.65}, "η_in_HSE06": 0.14}, {"nucleus": "⁷³Ge", "count": 4, "place_Å": "-2.21 -2.21 -1.45", "from_the_nearest_atom_with_the_most_spin_Å": 3.45, "neighbours": "6 O at 1.85 to 1.91 Å", "spin_on_each_atom": {"HSE06": -0.001, "DD-PBE0": -0.001, "r²SCAN": -0.001, "PBEsol": 0.0}, "spin_in_its_sphere_in_HSE06": {"s": -0.001, "p": -0.001, "d": 0.001}, "isotropic_a_MHz": {"HSE06": 3.99, "DD-PBE0": 3.96, "r²SCAN": 3.1, "PBEsol": 1.54}, "axial_b_MHz": {"HSE06": -0.13, "DD-PBE0": -0.14, "r²SCAN": -0.12, "PBEsol": -0.15}, "principal_values_in_HSE06_MHz": [4.16, 4.09, 3.72], "axis_of_b_in_HSE06": "0.70 0.70 -0.14", "quadrupole_coupling_eQVzz/h_MHz": {"HSE06": 12.0, "DD-PBE0": 12.0, "r²SCAN": 11.0, "PBEsol": 10.7}, "η_in_HSE06": 0.55}, {"nucleus": "⁷³Ge", "count": 2, "place_Å": "0.00 0.00 -5.76", "from_the_nearest_atom_with_the_most_spin_Å": 5.76, "neighbours": "6 O at 1.87 to 1.91 Å", "spin_on_each_atom": {"HSE06": 0.0, "DD-PBE0": 0.0, "r²SCAN": 0.0, "PBEsol": 0.0}, "isotropic_a_MHz": {"HSE06": 1.18, "DD-PBE0": 1.18, "r²SCAN": 0.93, "PBEsol": 0.7}, "axial_b_MHz": {"HSE06": -0.02, "DD-PBE0": -0.02, "r²SCAN": -0.02, "PBEsol": -0.02}, "principal_values_in_HSE06_MHz": [1.21, 1.19, 1.14], "quadrupole_coupling_eQVzz/h_MHz": {"HSE06": -19.6, "DD-PBE0": -19.6, "r²SCAN": -18.4, "PBEsol": -17.9}, "η_in_HSE06": 0.96}, {"nucleus": "⁷³Ge", "count": 4, "place_Å": "2.24 -2.24 1.43", "from_the_nearest_atom_with_the_most_spin_Å": 3.48, "neighbours": "6 O at 1.79 to 1.93 Å", "spin_on_each_atom": {"HSE06": 0.0, "DD-PBE0": 0.0, "r²SCAN": 0.0, "PBEsol": 0.0}, "isotropic_a_MHz": {"HSE06": 0.65, "DD-PBE0": 0.65, "r²SCAN": 0.71, "PBEsol": 0.58}, "axial_b_MHz": {"HSE06": -0.04, "DD-PBE0": -0.04, "r²SCAN": -0.04, "PBEsol": -0.03}, "principal_values_in_HSE06_MHz": [0.71, 0.67, 0.58], "quadrupole_coupling_eQVzz/h_MHz": {"HSE06": 41.4, "DD-PBE0": 41.4, "r²SCAN": 39.0, "PBEsol": 37.9}, "η_in_HSE06": 0.3}], "agreement_between_methods": {"about": "Each is against HSE06. The overlap is 1 − Σ|s − s′|/Σ(|s| + |s′|) over all atoms, and is 1 where their spins are the same. The counts and the mean are over the shells above that have a principal value of 5 MHz or more in HSE06, and the mean is of the changes' sizes, in the principal value whose axis lies nearest to that of HSE06's largest. DD-PBE0 has nearly HSE06's share of exact exchange in this host, so their agreement is little test.", "DD-PBE0": {"overlap_of_the_atoms'_spins": 1.0, "shells_with_the_same_sign_of_a": "5 of 5", "same_strongest_shell": true, "mean_change_in_the_largest_principal_value_percent": 0}, "r²SCAN": {"overlap_of_the_atoms'_spins": 0.95, "shells_with_the_same_sign_of_a": "5 of 5", "same_strongest_shell": true, "mean_change_in_the_largest_principal_value_percent": 18}, "PBEsol": {"overlap_of_the_atoms'_spins": 0.9, "shells_with_the_same_sign_of_a": "5 of 5", "same_strongest_shell": true, "mean_change_in_the_largest_principal_value_percent": 35}}, "host_crystal": {"space_group": "P4_2/mnm", "primitive_cell_Å": ["0.0000 0.0000 2.8701", "4.4116 0.0000 0.0000", "0.0000 4.4116 0.0000"], "supercell_matrix": [[3, 0, 2], [-3, 2, 0], [-3, 0, 2]], "nearest_image_Å": 12.3}, "run_times": ["a rough start in PBEsol or PBEsol+U, an HSE06 relaxation, and the couplings in HSE06 and then in the three other methods, in VASP (144 atoms): 4,994 s on 16 vCPUs (Intel Xeon)."]}